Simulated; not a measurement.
{"formula": "C12H18BBrN3P", "space_group": "P-1", "property": "band gap under pressure", "method": {"name": "r²SCAN+rVV10, from cells of slightly less and more volume with the shape and atoms relaxed, at 0 K", "program": "dft", "known_error": "In our tests of r²SCAN on nine mostly stiff crystals without moments, the gap's dE/d ln V was on average 1.0 eV from the measured one and its dE/dP 7 meV per GPa, though a soft crystal's error per GPa can be many times that."}, "notes": ["The remaining notes are on the crystal's structure and ground state.", "In a crystal of molecules, the gap in r²SCAN+rVV10 was typically 35 to 45% narrower than by G₀W₀ in our tests."], "caution": "Some of these results are doubtful; see the notes after them.", "values": {"gap_slope_with_pressure_meV_per_GPa": null, "gap_slope_with_log_volume_eV": null, "least_direct_gap_slope_with_log_volume_eV": null, "hydrostatic_bulk_modulus_GPa": null}, "structure": {"cell": {"a": 7.418, "b": 10.036, "c": 11.218, "alpha": 106.42, "beta": 104.25, "gamma": 105.87}, "sites": [["C", "2i", 0.0782, 0.3701, 0.184], ["C", "2i", 0.0959, 0.906, 0.8885], ["C", "2i", 0.1104, 0.0263, 0.848], ["C", "2i", 0.1563, 0.7304, 0.5458], ["C", "2i", 0.2246, 0.4727, 0.3015], ["C", "2i", 0.2231, 0.9243, 0.0108], ["C", "2i", 0.2574, 0.1652, 0.9292], ["C", "2i", 0.292, 0.1197, 0.5969], ["C", "2i", 0.3552, 0.7426, 0.526], ["C", "2i", 0.3702, 0.0631, 0.092], ["C", "2i", 0.3877, 0.1814, 0.0493], ["C", "2i", 0.414, 0.2865, 0.6472], ["H", "2i", -0.0031, 0.3831, 0.097], ["H", "2i", 0.0067, 0.012, 0.7546], ["H", "2i", 0.0056, 0.7011, 0.2493], ["H", "2i", 0.0494, 0.6151, 0.4997], ["H", "2i", 0.0874, 0.7976, 0.5038], ["H", "2i", 0.179, 0.7687, 0.6514], ["H", "2i", 0.1435, 0.1033, 0.6034], ["H", "2i", 0.1641, 0.669, 0.1283], ["H", "2i", 0.2097, 0.8329, 0.0453], ["H", "2i", 0.2524, 0.8709, 0.2749], ["H", "2i", 0.2683, 0.2594, 0.8987], ["H", "2i", 0.272, 0.0621, 0.4934], ["H", "2i", 0.3623, 0.0664, 0.6567], ["H", "2i", 0.3438, 0.3405, 0.5879], ["H", "2i", 0.4286, 0.681, 0.5737], ["H", "2i", 0.4287, 0.3418, 0.7501], ["H", "2i", 0.4587, 0.8592, 0.5684], ["H", "2i", 0.4706, 0.0775, 0.1869], ["B", "2i", 0.1696, 0.7366, 0.2388], ["P", "2i", 0.3313, 0.6721, 0.3528], ["N", "2i", 0.0494, 0.2368, 0.1971], ["N", "2i", 0.1732, 0.2556, 0.3172], ["N", "2i", 0.2776, 0.3971, 0.3796], ["Br", "2i", 0.4024, 0.6313, 0.8443]], "relaxed_in": "r²SCAN+rVV10", "starting_structure": "a measured one from the Crystallography Open Database"}, "ground_state": {"method": "r²SCAN+rVV10", "program": "dft", "energy_above_hull_meV_per_atom": 291, "band_gap_eV": 3.55, "magnetic_order": "none"}, "notes_on_the_results": {"notes": ["Under pressure the structure rearranges, with atoms moving by up to 0.13 Å, so the numbers that follow may be far off, and don't count as results. With 2% less and more volume (steps of 0.02 in ln V), and the shape and atoms relaxed, the pressure changes by +0.16 and −0.17 GPa, which is a bulk modulus of 8.2 GPa. Each 1% of volume changes a by −0.10%, b by 0.37% and c by 0.68%, and the angles too. The r²SCAN+rVV10 gap changes by −60 meV when squeezed and by +52 meV when stretched. Those make no single slope. The squeezed side alone gives a dE/d ln V of 3.02 eV and the stretched side 2.60, and neither counts as a result. The least direct gap changes by −53 meV when squeezed and by +43 meV when stretched. Those make no single slope. The squeezed side alone gives a dE/d ln V of 2.63 eV and the stretched side 2.14, and neither counts as a result.", "The remaining notes are on the crystal's structure and ground state.", "Its volume ends 8% smaller than in the measured structure from which it began. The calculation leaves out thermal and zero-point expansion."]}, "run_times": {"this_property": ["r²SCAN+rVV10 relaxation in a fixed cell, 11 runs (72 atoms, 60 k-points): from 41 s (1 step) to 4.2 min (13 steps) on 16 vCPUs (Intel Xeon), summing to 25 min.", "r²SCAN+rVV10 single point with band energies, 3 runs (72 atoms, 18 k-points): from 46 s (bands at 66 k-points) to 59 s (bands at 65 k-points) on 16 vCPUs (Intel Xeon), summing to 2.5 min.", "Together these used 7.5 vCPU-hours."]}}